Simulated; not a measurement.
{"formula": "SnN2", "space_group": "Pa-3", "property": "effective masses", "method": {"name": "r²SCAN without spin–orbit coupling or phonons, as the bare bands' conductivity masses, averaged over each edge's carriers at 300 K", "program": "The DFT code and BoltzTraP2 26.3.1", "known_error": "In our tests against HSE06 with spin–orbit coupling, r²SCAN's mean masses were 8% off for the electrons of 12 semiconductors and 13% off for the holes of nine, which were mostly too light."}, "notes": ["The distance to the next band is the least at one k-point, among the states within 0.1 eV of the edge.", "Coordinates of k are in the reciprocal axes of the conventional cell.", "The remaining notes are on the crystal's structure and ground state.", "The gap in r²SCAN is typically 20 to 30% too narrow, by our tests."], "structure": {"cell": {"a": 5.087}, "sites": [["Sn", "4a", 0, 0, 0], ["N", "8c", 0.4159, 0.4159, 0.4159]], "relaxed_in": "r²SCAN", "starting_structure": "a calculated one from the Open Quantum Materials Database"}, "values": {"electron_mass_mₑ": 0.71, "electron_density_of_states_mass_mₑ": 2.7, "effective_density_of_conduction_states_at_300_K_per_cm3": 1.1e+20, "conduction_bottom_at": "near k = (0.19, 0.19, 0.19)", "distance_to_the_next_conduction_band_eV": 1.67, "hole_mass_mₑ": 0.61, "hole_density_of_states_mass_mₑ": 1.6, "effective_density_of_valence_states_at_300_K_per_cm3": 5.1e+19, "valence_top_at": "Γ", "distance_to_the_next_valence_band_eV": 0.0}, "ground_state": {"method": "r²SCAN", "program": "dft", "energy_above_hull_meV_per_atom": 358, "magnetic_order": "none"}, "notes_on_the_results": {"notes": ["Two bands meet at the valence top."]}, "run_times": {"this_property": ["r²SCAN single point with band energies, 3 runs (12 atoms, 5×5×5 k-mesh): from 7 s (bands at 1 k-point) to 11 s (bands at 114 k-points) on 4 vCPUs (AMD EPYC), summing to 26 s.", "r²SCAN single point with band energies, 4 runs (12 atoms, 5×5×5 k-mesh): from 6 s (bands at 244 k-points) to 8 s (bands at 143 k-points) on 16 vCPUs (AMD EPYC), summing to 28 s.", "BoltzTraP2, band interpolation and Boltzmann transport (12 atoms, 3 bands, 500 irreducible k-points): 17 s on 4 vCPUs (Intel Xeon).", "Together these used 10 vCPU-minutes."]}}